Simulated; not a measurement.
{"formula": "Cu6OF11", "space_group": "P1", "property": "spontaneous polarisation and its reversal", "method": {"name": "r²SCAN, with a search for a non-polar structure from which the Berry phase could be followed, at 0 K", "program": "The DFT code, with our own scripts for that search", "known_error": "The error of these figures isn't known, since our tests against measurement counted no such run."}, "notes": ["The search went on to far references, which take a large shear, or a shift of over 1.2 Å for some atom or 0.56 Å as a root mean square.", "Of six far references that were found, DFT was given only the two that a learned potential, PET-OMat, chose after relaxing each itself. No value here is the potential's.", "References were sought only in the cell of the crystal's magnetic order. An antipolar order that needs a larger cell wasn't tried, and could lie far lower, even below the crystal.", "The remaining notes are on the crystal's structure and ground state.", "r²SCAN can choose the wrong magnetic order, or give one to a crystal that really has none."], "caution": "Some of these results are doubtful; see the notes after them.", "values": {"spontaneous_polarisation_μC_per_cm2": null, "switching_barrier_upper_bound_meV_per_atom": null, "polar_well_depth_upper_bound_meV_per_atom": null, "ideal_switching_field_upper_bound_MV_per_cm": null}, "structure": {"cell": {"a": 3.2, "b": 4.571, "c": 13.791, "alpha": 88.78, "beta": 89.32, "gamma": 84.12}, "sites": [["Cu", "1a", 0, 0, 0], ["Cu", "1a", 0.0083, 0.0267, 0.6598], ["Cu", "1a", 0.4614, 0.4699, 0.5067], ["Cu", "1a", 0.4932, 0.4896, 0.1688], ["Cu", "1a", 0.5101, 0.5096, 0.8312], ["Cu", "1a", 0.9861, 0.9791, 0.3376], ["O", "1a", 0.4981, 0.2209, 0.6119], ["F", "1a", 0.0144, 0.7207, 0.568], ["F", "1a", 0.0328, 0.7004, 0.2357], ["F", "1a", 0.0506, 0.722, 0.898], ["F", "1a", 0.4416, 0.7569, 0.4033], ["F", "1a", 0.4544, 0.7809, 0.0671], ["F", "1a", 0.4876, 0.8046, 0.7309], ["F", "1a", 0.5318, 0.1977, 0.2702], ["F", "1a", 0.5442, 0.2195, 0.9334], ["F", "1a", 0.9333, 0.2601, 0.4388], ["F", "1a", 0.9527, 0.2787, 0.1016], ["F", "1a", 0.9715, 0.2951, 0.7677]], "relaxed_in": "r²SCAN", "starting_structure": "a calculated one from the Materials Project"}, "ground_state": {"method": "r²SCAN", "program": "dft", "energy_above_hull_meV_per_atom": 39, "magnetic_order": "antiferromagnetic"}, "notes_on_the_results": {"notes": ["No polarisation or barrier is given. The reference is a non-polar structure halfway to the reversed crystal, but a point on the way to it came out with no gap, or one under 0.15 eV, which in a magnet may be a failing of the calculation. Each atom is taken straight to a nearby place of its kind in the reversed copy, so routes on which a group turns far, and most on which layers slide, aren't tried.", "Relaxed with its symmetry held, the reference has space group P-1, and came out 53.6 meV per atom above the crystal.", "With its own axes and origin, it has a = 3.094 Å, b = 4.735 Å, c = 13.74 Å, alpha = 94.9°, beta = 92.12° and gamma = 95.86°, with Cu at 2i (0.0404, 0.7336, 0.2444), Cu at 2i (0.4272, 0.7266, 0.5884), Cu at 2i (0.4989, 0.808, 0.9236), O at 1a (0, 0, 0), F at 1e (0.5, 0.5, 0), F at 1f (0.5, 0, 0.5), F at 1g (0, 0.5, 0.5), F at 2i (0.0169, 0.608, 0.8418), F at 2i (0.0973, 0.0721, 0.3325), F at 2i (0.3945, 0.4355, 0.6763) and F at 2i (0.4832, 0.9067, 0.1692).", "This reference did relax, but we give no depth for the polar well where a calculation on its route failed or is in doubt.", "A far one, in space group P-1, lies 94.8 meV per atom above the crystal. It gives no polarisation, since its moments aren't the crystal's.", "A far one, in space group P-1, lies 139 meV per atom above the crystal. It gives no polarisation, since it came out with no gap, or one under 0.15 eV, which in a magnet may be a failing of the calculation.", "The remaining notes are on the crystal's structure and ground state.", "Without a U, the gap in r²SCAN of a compound with moments on an open d shell can be several times too narrow."]}, "run_times": {"this_property": ["r²SCAN relaxation, 5 runs (36 atoms, spin-polarised): from 29 s (48 k-points, 2 steps) to 86 s (50 k-points, 12 steps) on 16 vCPUs (AMD EPYC), summing to 5.3 min.", "r²SCAN single point, 4 runs (36 atoms, spin-polarised): from 36 s (105 k-points) to 5.1 min (216 k-points) on 16 vCPUs (AMD EPYC), summing to 8.4 min.", "r²SCAN single point with band energies, 7 runs (36 atoms, spin-polarised): from 66 s (112 k-points, bands at 74 k-points) to 3.8 min (216 k-points, bands at 172 k-points) on 16 vCPUs (AMD EPYC), summing to 14 min.", "r²SCAN single point with Berry-phase polarisation, 5 runs (36 atoms, 50 k-points, spin-polarised): 25 to 47 s each on 16 vCPUs (AMD EPYC), summing to 3.2 min.", "r²SCAN single point with Berry-phase polarisation, stopped by an error, 2 runs (36 atoms, 50 k-points, spin-polarised): 38 to 43 min each on 16 vCPUs (AMD EPYC).", "The learned potential PET-OMat, screening of polarisation-switching paths (36 atoms, 6 paths): 41 s on 4 vCPUs (Intel Xeon).", "Together these used 30 vCPU-hours."]}}